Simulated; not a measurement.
{"formula": "CaGaF5", "space_group": "C2/c", "property": "lattice thermal conductivity", "of": {"temperature_K": 300}, "method": {"name": "the phonons' Boltzmann equation with three-phonon, four-phonon and isotope scattering, and wave-like tunnelling between branches, on forces from r²SCAN", "program": "The DFT code, phono3py 4.13 and FourPhonon 1.3, with our own scripts for the force constants", "known_error": "In our test of r²SCAN near 300 K on 7 crystals with such strongly damped phonons, it was typically a factor of 1.4 from the measured value, and mostly too low."}, "notes": ["The crystal is taken as perfectly ordered, and any mixing of its elements on one kind of site, as in a solid solution, would usually lower the conductivity, and greatly if their masses differ widely.", "The conductivity is a mean over directions, for the perfect lattice as it is at 0 K, whether or not that survives to this temperature.", "The force constants were fitted to the forces in 100 randomly displaced supercells, with Born charges found by perturbation theory with r²SCAN.", "The strongest bonds set the cubic forces' share, which says little of a loosely held atom.", "The carriers' medians are weighted by the heat that each mode carries, and that of the free path needn't be the product of the other two. These medians follow whichever modes still carry the heat, so more scattering can raise them.", "Branches are counted from the lowest at each wavevector.", "The phonons' mesh has 630 wavevectors, and a listed mode's share of the heat is that of all its equivalent wavevectors together. The modes nearest Γ also stand for the longer waves that the mesh misses, so their shares, and those of the lowest frequencies, depend on the mesh. The four-phonon rates are sampled at random, so the lifetime and share of a mode that is scattered mostly that way can be far off.", "Tunnelling between branches is in the conductivity, and is left out of the shares of the heat and of the medians.", "An element's sites are numbered in the order in which the structure lists them.", "Wavevectors q are in the reciprocal axes of the conventional cell.", "The remaining notes are on the crystal's structure and ground state.", "The gap of a halide in r²SCAN is typically 25 to 35% too narrow, by our tests."], "caution": "Some of these results are doubtful; see the notes after them.", "structure": {"cell": {"a": 8.915, "b": 6.408, "c": 7.56, "beta": 115.21}, "sites": [["Ca", "4e", 0, 0.4552, 0.25], ["Ga", "4a", 0, 0, 0], ["F", "4e", 0, 0.0739, 0.25], ["F", "8f", 0.0127, 0.2924, 0.9714], ["F", "8f", 0.2271, 0.0206, 0.6173]], "relaxed_in": "r²SCAN", "starting_structure": "a calculated one, made by putting other elements into a structure from the Materials Project or the Crystallography Open Database and relaxing it with the learned potential PET-OMat"}, "values": {"conductivity_W_per_m_K": 2.6, "conductivity_by_axis_W_per_m_K": {"a": 3.0, "b": 2.0, "c": 2.8}, "principal_conductivities_W_per_m_K": [2.0, 2.7, 3.0], "isotopically_pure_conductivity_W_per_m_K": 2.6, "conductivity_in_100_nm_grains_W_per_m_K": 2.4, "conductivity_by_axis_within_one_100_nm_grain_W_per_m_K": {"a": 2.7, "b": 1.9, "c": 2.6}, "frequency_below_which_heat_is_carried_in_100_nm_grains_cm-1": {"50%": 92, "90%": 308}, "percent_of_heat_by_the_lowest_three_branches_in_100_nm_grains": 40, "lattice_thermal_diffusivity_mm2_per_s": 1.0, "isochoric_heat_capacity_MJ_per_m3_K": 2.49, "heat_carriers": {"median_free_path_nm": 3.0, "median_speed_km_per_s": 2.8, "median_lifetime_ps": 1.2, "percent_of_heat_capacity_that_carries_half_the_heat": 3.6}, "frequency_below_which_heat_is_carried_cm-1": {"50%": 80, "90%": 299}, "percent_of_heat_by_frequency_cm-1": {"0 to 50": 30, "50 to 100": 28, "100 to 150": 12, "150 to 200": 4, "200 to 250": 10, "250 to 300": 6, "300 to 350": 4, "350 to 400": 2, "over 400": 4}, "percent_of_heat_by_branch": {"1": 17, "2": 18, "3": 10, "4": 6, "5": 4, "6": 6, "7 to 42": 38}, "modes_that_carry_the_most_heat": [{"branch": 2, "at": "q = (0, 0, 1/7)", "equivalent_wavevectors": 2, "frequency_cm-1": 27, "speed_km_per_s": 7.5, "lifetime_ps": 12, "percent_of_heat": 4.4}, {"branch": 2, "at": "q = (1/5, 1/9, 0)", "equivalent_wavevectors": 4, "frequency_cm-1": 40, "speed_km_per_s": 5.6, "lifetime_ps": 5.7, "percent_of_heat": 2.0}, {"branch": 1, "at": "q = (0, 1/9, 1/7)", "equivalent_wavevectors": 4, "frequency_cm-1": 29, "speed_km_per_s": 6.9, "lifetime_ps": 3.9, "percent_of_heat": 2.0}, {"branch": 1, "at": "q = (1/5, 1/9, −1/7)", "equivalent_wavevectors": 4, "frequency_cm-1": 32, "speed_km_per_s": 3.3, "lifetime_ps": 15, "percent_of_heat": 1.9}, {"branch": 1, "at": "q = (1/5, 1/9, −2/7)", "equivalent_wavevectors": 4, "frequency_cm-1": 32, "speed_km_per_s": 5.4, "lifetime_ps": 5.8, "percent_of_heat": 1.5}, {"branch": 1, "at": "q = (1/5, 0, −1/7)", "equivalent_wavevectors": 2, "frequency_cm-1": 25, "speed_km_per_s": 3.4, "lifetime_ps": 17, "percent_of_heat": 1.4}, {"branch": 3, "at": "q = (0, 1/9, 0)", "equivalent_wavevectors": 2, "frequency_cm-1": 37, "speed_km_per_s": 6.2, "lifetime_ps": 6.7, "percent_of_heat": 1.4}, {"branch": 1, "at": "q = (1/5, 0, −2/7)", "equivalent_wavevectors": 2, "frequency_cm-1": 30, "speed_km_per_s": 5.7, "lifetime_ps": 7.2, "percent_of_heat": 1.2}], "heat_capacity_weighted_anharmonic_linewidth_percent_of_frequency": 6.1, "that_linewidth_without_four_phonon_scattering_percent": 3.5, "cubic_forces_at_classical_thermal_displacements_percent_of_harmonic": 18, "four_phonon_percent_of_heat_carrying_phonons_scattering": 32, "tunnelling_percent_of_conductivity": 25}, "ground_state": {"method": "r²SCAN", "program": "dft", "energy_above_hull_meV_per_atom": 0, "magnetic_order": "none"}, "notes_on_the_results": {"notes": ["The direction of the lowest principal value lies along b.", "The conductivity would be 65% higher without four-phonon scattering, and 1% lower in the relaxation-time approximation. The rise without four-phonon scattering is more than those collisions' share suggests, partly since it rests on modes with little other scattering, which are sampled coarsely.", "Our own correction for the longest sound waves, which phono3py's mesh samples poorly, gives 6% of the conductivity.", "The grains' walls are taken to scatter every phonon. The conductivity in grains includes 0.66 W/(m K) of tunnelling, which was calculated again with the walls' scattering added to the modes' widths. The values by axis within one grain include tunnelling.", "Tunnelling isn't calculated again for the mean values without four-phonon scattering and with one isotope of each element, but is held at 0.66 W/(m K).", "By the fitted force constants, the lowest optical mode at Γ is 40 cm⁻¹, with 100% of its kinetic energy on F (54% on F3 and 42% on F2); and the lowest mode of the waves that double the cell, at q = (1/2, 1/2, 0), is 26 cm⁻¹, with 100% of its kinetic energy on F (57% on F3 and 27% on F1). Under 40 cm⁻¹ the fit can be off by tens of cm⁻¹, and can hide a weak instability. A mode can be low because its atoms are heavy, so these shares needn't show which atom is held most loosely.", "At 300 K its phonons are strongly damped. Heat then also shifts their frequencies, which is left out, and can change the value by a third or more.", "A separate calculation of its harmonic spectrum, by frozen waves, found no imaginary mode at its own wavevectors."]}, "run_times": {"this_property": ["Drawing of randomly displaced supercells: 2 s on 4 vCPUs (AMD EPYC).", "r²SCAN single point, 72 runs: from 7 s (70 atoms, 4 k-points) to 17 s (70 atoms, 12 k-points) on 16 vCPUs (AMD EPYC), summing to 11 min.", "r²SCAN single point, 32 runs: from 9 s (42 atoms, 4 k-points) to 19 s (42 atoms, 2×2×2 k-mesh) on 4 vCPUs (AMD EPYC), summing to 7.8 min.", "r²SCAN DFPT permittivity and Born charges with their ground state (14 atoms, 60 k-points, further k-points of its own for the field's response): 12 s on 16 vCPUs (AMD EPYC).", "phono3py and FourPhonon, phonon Boltzmann transport with three-phonon scattering and randomly sampled four-phonon processes, after a fit of force constants to given forces (14 atoms, 630 three-phonon q-points): 6.9 min on 16 vCPUs (AMD EPYC).", "Together these used 5.4 vCPU-hours."]}}